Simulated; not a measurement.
{"formula": "Tl3TaSe3S", "space_group": "R3m", "property": "refractive index and optical absorption", "method": {"name": "r²SCAN+rVV10 by independent particles, moved to HSE06's gap, without excitons, local fields, phonons or spin–orbit coupling", "program": "dft", "known_error": "In our tests on 54 crystals with direct gaps over 1.2 eV, it missed the refractive index measured below the gap by 3% on average, while Abbe numbers were about a quarter too high, and absorption near the edge was often only half the measured."}, "notes": ["If p, d or f levels of Tl form a band edge, spin–orbit coupling mixes them, which can brighten a weak or forbidden transition, though not one that parity forbids, and can shrink the spread between polarisations.", "The onsets share the error of HSE06's gap. In our tests on 56 compounds of Tl, Pb or Bi, HSE06 without spin–orbit coupling missed the measured gap by 0.5 eV on average, and was usually too wide.", "Coordinates of k are in the reciprocal axes of the conventional cell.", "The remaining notes are on the crystal's structure and ground state.", "The gap in r²SCAN+rVV10 is typically 20 to 30% too narrow, by our tests.", "With spin–orbit coupling a gap in r²SCAN+rVV10 is usually too narrow, so it needn't be nearer the real one than the gap without."], "caution": "Some of these results are doubtful; see the notes after them.", "values": {"refractive_index_at_long_wavelengths": 2.73, "electronic_permittivity": 7.47, "refractive_index_at_589_nm": 3.03, "refractive_index_at_589_nm_by_polarisation": {"across c": 3.03, "along c": 3.04}, "birefringence_at_long_wavelengths": 0.014, "birefringence_at_589_nm": 0.015, "abbe_number": null, "onset_of_direct_absorption_at_1_per_μm_eV": 2.84, "onset_above_band_gap_eV": 0.15, "onset_of_direct_absorption_at_10_per_μm_eV": 3.06, "direct_absorption_at_589_nm_per_μm": 0, "efficiency_of_an_ideal_solar_cell_0.5_μm_thick_by_direct_absorption_percent": 6.4}, "structure": {"cell": {"a": 11.182, "c": 6.631}, "sites": [["Tl", "9b", 0.1596, 0.8404, 0], ["Ta", "3a", 0, 0, 0.6434], ["Se", "9b", 0.1178, 0.8822, 0.5282], ["S", "3a", 0, 0, 0.9839]], "relaxed_in": "r²SCAN+rVV10", "starting_structure": "a calculated one from the Open Quantum Materials Database"}, "ground_state": {"method": "r²SCAN+rVV10", "program": "dft", "energy_above_hull_meV_per_atom": 0, "magnetic_order": "none"}, "notes_on_the_results": {"notes": ["Every transition is moved up by 0.35 eV, which makes the least direct gap 2.68 eV, as in HSE06. That is also its band gap.", "The transition across r²SCAN+rVV10's least direct gap, at the zone-boundary point k = (0.5, 0, 0.5), is forbidden or nearly so: its Kane energy 2|p|²/m is under 0.01 eV. The first transition at that point whose mean Kane energy is 1 eV or more lies 0.56 eV higher.", "Some polarisation reaches 1 per μm at 2.83 eV, and at 2.91 eV all of them do, a spread of 0.09 eV. By axis, it is first reached at 2.83 eV across c and 2.91 eV along c.", "Up to 10 eV, the mean ε₂, smoothed by 0.1 eV, has a peak of 15 at 3.7 eV.", "The mean index rises by 0.3092 from 656 to 486 nm, for an Abbe number of 6.6, which doesn't count, since the crystal absorbs at or near those wavelengths.", "Sunlight (AM1.5G) offers 4.2 mA/cm² above the band gap of 2.68 eV, of which a film 500 nm thick on a mirror, with no reflection at its front, absorbs 2.9. With only the radiative loss of a perfect absorber with that gap, a film's efficiency would be 6.4%.", "Spin–orbit coupling, which is left out, narrows the least direct gap by 0.28 eV, and may move the onsets by as much. A solar cell's efficiency could be far from this one."]}, "run_times": {"this_property": ["HSE06 single point with band energies (8 atoms, 54 k-points, bands at 3 k-points): 21 s on 16 vCPUs (AMD EPYC).", "r²SCAN+rVV10 single point with independent-particle optics (8 atoms, 80 k-points, 101 bands, k·p interpolation between the k-points): 40 s on 4 vCPUs (AMD EPYC).", "r²SCAN+rVV10 single point with independent-particle optics (8 atoms, 80 k-points, 1 k-point for the optics, 21 empty bands): 21 s on 4 vCPUs (AMD EPYC).", "Together these used 9.7 vCPU-minutes."]}}